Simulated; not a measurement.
{"formula": "Mg3Pd12Sb", "space_group": "P4/mmm", "property": "relaxed structure and formation energy", "method": {"name": "r²SCAN", "program": "dft", "known_error": "On alloys and other crystals with few anions or none in our tests, it missed measured formation enthalpies by 0.05 eV per atom and volumes by 1.5% on average. Its competing phases and elements may have used any of our builds. Put on one zero, their energies agreed within 0.13 meV per atom in nine of ten, but about one magnetic run in fifty ended in another state."}, "notes": ["A learned potential took the relaxation's first steps, and DFT finished it. No distortion of lower symmetry was looked for, except any that an order of spins or orbitals brings, so the crystal may be unstable against one.", "The values with spin–orbit coupling rest on a further run, with no atom moved. All the others leave it out.", "The hull is built from a list of measured and predicted phases of these elements, in the same method. Most of those were relaxed by a learned potential and then loosely by DFT, which in a few left the potential's cell as it was.", "In our tests the cohesive energies of 22 transition metals missed by 0.4 eV per atom on average, and a compound carries its elements' errors in proportion.", "The states at the Fermi level are averaged over about 0.1 eV.", "A label such as Mg1 counts that element's sites, in the structure's order.", "The formation energy is relative to hcp Mg, fcc Pd (ferromagnetic in r²SCAN, unlike the real metal; the moments lower that metal by about 10 meV per Pd atom) and rhombohedral Sb.", "Our list of phases has no other structure of this formula, so none was compared."], "structure": {"cell": {"a": 3.97, "c": 15.679}, "sites": [["Mg", "1a", 0, 0, 0], ["Mg", "2g", 0, 0, 0.2463], ["Pd", "1c", 0.5, 0.5, 0], ["Pd", "1d", 0.5, 0.5, 0.5], ["Pd", "2h", 0.5, 0.5, 0.2472], ["Pd", "4i", 0, 0.5, 0.1231], ["Pd", "4i", 0, 0.5, 0.3721], ["Sb", "1b", 0, 0, 0.5]], "relaxed_in": "r²SCAN", "before_relaxation": {"source": "a calculated one from the Alexandria database", "space_group": "P4/mmm", "cell": {"a": 3.999, "c": 15.871}, "sites": [["Mg", "1a", 0, 0, 0], ["Mg", "2g", 0, 0, 0.2464], ["Pd", "1c", 0.5, 0.5, 0], ["Pd", "1d", 0.5, 0.5, 0.5], ["Pd", "2h", 0.5, 0.5, 0.2476], ["Pd", "4i", 0, 0.5, 0.1232], ["Pd", "4i", 0, 0.5, 0.3723], ["Sb", "1b", 0, 0, 0.5]]}}, "values": {"formation_energy_eV_per_atom": -0.45, "energy_above_hull_meV_per_atom": 12, "cohesive_energy_eV_per_atom": 4.01, "band_gap_eV": 0.0, "states_at_fermi_level_per_eV_per_atom": 0.74, "unenhanced_sommerfeld_coefficient_mJ_per_K2_per_mol_of_atoms": 1.75, "density_g_per_cm3": 9.89, "volume_Å3_per_atom": 15.45, "magnetic_order": "none", "formation_energy_with_spin_orbit_eV_per_atom": -0.446, "band_gap_with_spin_orbit_eV": 0.0, "states_at_fermi_level_with_spin_orbit_per_eV_per_atom": 0.75, "dimensions_of_bonding": 3, "is_polar": false, "nearest_neighbours_Å": {"Mg–Pd": 2.77, "Pd–Pd": 2.77, "Pd–Sb": 2.81}, "neighbours": {"Mg1 and Mg2": "12 Pd at 2.77 to 2.81 Å [cuboctahedron]", "Pd1 and Pd3": "8 Pd at 2.77 to 2.79 Å and 4 Mg at 2.81 Å [cuboctahedron]", "Pd2": "4 Sb at 2.81 Å and 8 Pd at 2.82 Å [cuboctahedron]", "Pd4": "4 Mg at 2.77 Å and 8 Pd (2 at 2.77, 2 at 2.78 and 4 at 2.81 Å) [cuboctahedron]", "Pd5": "8 Pd (2 at 2.79, 4 at 2.81 and 2 at 2.82 Å), 2 Mg at 2.80 Å and 2 Sb at 2.82 Å [cuboctahedron]", "Sb": "12 Pd (4 at 2.81 and 8 at 2.82 Å) [cuboctahedron]"}, "shortest_distances_of_other_pairs_Å": {"Mg–Mg": 3.86, "Sb–Sb": 3.97, "Mg–Sb": 3.98}, "lowest_mixture_of_other_formulas": [{"formula": "MgPd3", "space_group": "I4/mmm", "share_of_atoms": 0.583, "formation_energy_eV_per_atom": -0.471, "structure_is_from": "the Materials Project"}, {"formula": "MgPd5Sb", "space_group": "P4/mmm", "share_of_atoms": 0.292, "formation_energy_eV_per_atom": -0.508, "structure_is_by_analogy": true}, {"formula": "Pd5Sb", "space_group": "C2/m", "share_of_atoms": 0.125, "formation_energy_eV_per_atom": -0.315, "structure_is_by_analogy": true}], "energy_above_that_mixture_meV_per_atom": 12}, "notes_on_the_results": {"notes": ["The relaxed crystal is itself among the listed phases, one from Alexandria.", "No lower state came from starting with parallel or opposed spins."]}, "run_times": {"relaxation_and_ground_state": ["The learned potential PET-MAD, first guess at the structure, which DFT may not use (16 atoms): 12 s on 4 vCPUs (AMD EPYC).", "r²SCAN single point, 3 runs (16 atoms): from 8 s (32 k-points, spin-polarised) to 31 s (243 k-points, light settings) on 4 vCPUs, summing to 52 s.", "r²SCAN single point, 10 runs: from 9 s (16 atoms, 243 k-points, spin-polarised, light settings) to 73 s (32 atoms, 98 k-points, spin-polarised, light settings) on 16 vCPUs, summing to 3.6 min.", "r²SCAN relaxation (16 atoms, 196 k-points, 5 steps): 13 s on 16 vCPUs (Intel Xeon).", "r²SCAN single point with band energies (16 atoms, 196 k-points, bands at 111 k-points): 19 s on 16 vCPUs (Intel Xeon).", "r²SCAN single point with density of states (16 atoms, 98 k-points, 784-point k-mesh for the density of states): 16 s on 16 vCPUs (Intel Xeon).", "r²SCAN+SOC single point with density of states (16 atoms, 98 k-points, 784-point k-mesh for the density of states): 90 s on 16 vCPUs (Intel Xeon).", "Together these used 99 vCPU-minutes."]}}